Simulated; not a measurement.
{"formula": "BaTiO3", "space_group": "P4mm", "property": "Seebeck coefficient against doping and temperature", "of": {"carriers": "electrons"}, "method": {"name": "Boltzmann equation at a constant relaxation time, on r²SCAN's bands with spin–orbit coupling", "program": "The DFT code and BoltzTraP2 26.3.1", "known_error": "In our only tests with gaps over 1 eV in r²SCAN, on three oxides and TiCoSb, whose gaps reach 2.2 eV, it fell short of all 14 measured coefficients, typically by a third."}, "notes": ["BoltzTraP2 interpolated the bands from 215 k-points that symmetry leaves distinct, and misses further points near the edges by about 1 meV.", "Each mass is that of one parabolic band with as many electrons and the same conductivity or Seebeck coefficient.", "While one sign of carrier conducts, the coefficient depends on how the relaxation time changes with energy, and not on its length. The second set of values has scattering in proportion to the density of states, which in doped crystals missed measurements by more, nearly always falling short, and sometimes had the wrong sign.", "The highest power factor is sought among the dopings of 10¹⁷ to 10²¹ per cm³ that give the coefficient the carriers' own sign, and leave the Fermi level within 0.5 eV of the gap.", "Doping only moves the Fermi level in the static crystal's bands, which is crude at 10²¹ per cm³. Phonon drag and polarons are left out, and whether the crystal can be so doped or so heated isn't calculated.", "The remaining notes are on the crystal's structure and ground state.", "The gap in r²SCAN is typically 20 to 30% too narrow, by our tests."], "caution": "Some of these results are doubtful; see the notes after them.", "structure": {"cell": {"a": 3.972, "c": 4.113}, "sites": [["Ba", "1a", 0, 0, 0], ["Ti", "1b", 0.5, 0.5, 0.4819], ["O", "1b", 0.5, 0.5, 0.0391], ["O", "2c", 0.5, 0, 0.5221]], "relaxed_in": "r²SCAN", "starting_structure": "a measured one from the Crystallography Open Database"}, "values": {"net_doping_per_cm3": [1e+18, 1e+19, 1e+20, 1e+21], "seebeck_coefficient_microvolt_per_K": {"300 K": [-536, -340, -161, -35], "600 K": [-627, -429, -236, -69], "900 K": [-675, -477, -281, -105]}, "seebeck_coefficient_with_scattering_by_density_of_states_microvolt_per_K": {"300 K": [-473, -278, -112, -27], "600 K": [-577, -380, -194, -47], "900 K": [-630, -433, -240, -64]}, "seebeck_coefficient_by_axis_microvolt_per_K": {"a": {"300 K": [-536, -340, -162, -35], "600 K": [-628, -430, -237, -67], "900 K": [-674, -475, -279, -99]}, "c": {"300 K": [-501, -304, -116, -19], "600 K": [-582, -385, -196, -238], "900 K": [-780, -586, -413, -376]}}, "conductivity_over_relaxation_time_1e18_per_ohm_m_s": {"300 K": [0.039, 0.39, 3.8, 33], "600 K": [0.037, 0.37, 3.6, 32], "900 K": [0.034, 0.34, 3.4, 30]}, "conductivity_over_relaxation_time_by_axis_1e18_per_ohm_m_s": {"a": {"300 K": [0.058, 0.58, 5.7, 49], "600 K": [0.055, 0.55, 5.4, 47], "900 K": [0.051, 0.51, 5.0, 43]}, "c": {"300 K": [0.0022, 0.022, 0.18, 0.47], "600 K": [0.0015, 0.014, 0.13, 0.77], "900 K": [0.0014, 0.014, 0.14, 2.1]}}, "fermi_level_above_the_conduction_band_bottom_eV": {"300 K": [-0.09, -0.03, 0.05, 0.24], "600 K": [-0.25, -0.13, 0.0, 0.24], "900 K": [-0.42, -0.24, -0.05, 0.22]}, "conductivity_mass_in_electron_masses": {"300 K": [0.72, 0.72, 0.74, 0.86], "600 K": [0.76, 0.77, 0.78, 0.89], "900 K": [0.82, 0.82, 0.83, 0.95]}, "seebeck_mass_in_electron_masses": {"300 K": [1.4, 1.4, 1.5, 1.2], "600 K": [1.4, 1.4, 1.4, 1.2], "900 K": [1.4, 1.4, 1.4, 1.3]}, "highest_power_factor_over_relaxation_time_1e10_W_per_m_K2_s": {"300 K": 10, "600 K": 24, "900 K": 37}, "doping_at_that_power_factor_per_cm3": {"300 K": 2e+20, "600 K": 3e+20, "900 K": 4e+20}, "seebeck_coefficient_at_that_power_factor_microvolt_per_K": {"300 K": -124, "600 K": -158, "900 K": -161}, "gap_of_these_bands_eV": 2.23}, "ground_state": {"method": "r²SCAN", "program": "dft", "energy_above_hull_meV_per_atom": 0, "magnetic_order": "none"}, "notes_on_the_results": {"notes": ["The bands have a gap of 2.23 eV, against a gap of 2.23 eV without spin–orbit coupling.", "Within 0.3 eV of their bottom, the conduction bands have minima at Γ (one valley).", "The values without an axis are for grains of all orientations side by side. It can conduct under 5% as well along c as it does at best, so the coefficient there is of little use."]}, "run_times": {"this_property": ["r²SCAN+SOC single point with band energies, 2 runs (5 atoms, 128 k-points): 20 s (bands at 70 k-points) and 20 s (bands at 58 k-points) on 4 vCPUs (AMD EPYC).", "r²SCAN+SOC single point with band energies (5 atoms, 128 k-points, bands at 127 k-points): 14 s on 16 vCPUs (AMD EPYC).", "BoltzTraP2, band interpolation and Boltzmann transport (5 atoms, 12 bands, 215 irreducible k-points): 9 s on 4 vCPUs (AMD EPYC).", "BoltzTraP2, band interpolation and search for valleys (5 atoms, 12 bands, 215 irreducible k-points): 4 s on 4 vCPUs (AMD EPYC).", "Together these used 7.3 vCPU-minutes."]}}